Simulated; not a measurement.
{"formula": "Pr3Ni6Si2", "space_group": "Im-3m", "property": "electric field gradients and quadrupole couplings", "method": {"name": "r²SCAN", "program": "our DFT code", "known_error": "In our tests on 74 crystals, 83 quadrupole couplings of various elements lay typically 10% from the measured ones, and within 25% four times in five, though small ones can be far off."}, "notes": ["The gradients are for atoms at rest. Vzz is the tensor's principal value of largest size. A coupling is the size of eQVzz/h, for the isotope's tabulated quadrupole moment Q (Stone, IAEA, INDC(NDS)-0833, 2021).", "The gradient at Ni is less sure than the known error says. In our repeats of gradients over 0.3 × 10²¹ V/m² that passed our other checks, our DFT code's and VASP's sizes differed by over a quarter at 17 of 48 sites of Ni and 12 of 44 of Ir, against 4% of all others.", "In our tests on five metals of lanthanides with 4f in the core, each relaxed in both codes, our DFT code's and VASP's gradients at atoms other than the lanthanide and Pt differed by up to a quarter, and small ones and their asymmetries by more.", "Any hyperfine field from the 4f moments of Pr is left out.", "The remaining notes are on the crystal's structure and ground state.", "Pr is calculated as trivalent, with its 4f electrons held in the core, so their moment and levels are left out. Its PAW file is pslibrary's, regenerated with an added f projector that was set by agreement with VASP."], "caution": "Some of these results are doubtful; see the notes after them.", "values": {"sites": {"Pr": {"Vzz_1e21_V_per_m2": null}, "Ni": {"Vzz_1e21_V_per_m2": 1.25, "asymmetry": 0.47, "Vzz_axis": "along ⟨100⟩", "isotope": "61Ni", "quadrupole_coupling_size_MHz": 4.89, "highest_NQR_line_MHz": 2.53}, "Si": {"Vzz_1e21_V_per_m2": -1.88, "asymmetry": 0.0}}}, "structure": {"cell": {"a": 8.94}, "sites": [["Pr", "12e", 0.2868, 0, 0], ["Ni", "24h", 0, 0.3289, 0.3289], ["Si", "8c", 0.25, 0.25, 0.25]], "relaxed_in": "r²SCAN", "starting_structure": "a calculated one from the Materials Project"}, "ground_state": {"method": "r²SCAN", "program": "our DFT code", "energy_above_hull_meV_per_atom": 55, "magnetic_order_without_4f_moments": "none"}, "notes_on_the_results": {"notes": ["In 10²¹ V/m², Vzz comes out as +20.2 (asymmetry 0.00) at Pr. That isn't given as a value, since the 4f electrons are frozen as a round shell, which leaves out their own gradient.", "By Löwdin's projections, Ni's d orbitals hold 8.88 electrons, and dxy + dx²−y² − (dxz + dyz)/2 − dz² is +0.12, with z along the axis of Vzz. These counts move charge from anions to cations, so they compare only between sites with like neighbours, and to about 0.03 electron. A positive imbalance makes Vzz more positive, but uneven p orbitals, which aren't counted, often outweigh it.", "At Si, a coarser mesh of k-points may change the gradient by up to a quarter, or by 0.04 × 10²¹ V/m² where it is small."]}, "run_times": {"this_property": ["Our DFT code, r²SCAN single point with electric field gradients (22 atoms, 500 k-points): 15 s on 16 vCPUs (AMD EPYC).", "Our DFT code, r²SCAN single point with electric field gradients (22 atoms, 7×7×7 k-mesh): 30 s on 4 vCPUs (AMD EPYC).", "Our DFT code, r²SCAN single point (22 atoms, 7×7×7 k-mesh): 43 s on 4 vCPUs (AMD EPYC).", "Together these used 8.9 vCPU-minutes."]}}